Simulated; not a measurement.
{"formula": "AgBS2", "space_group": "R3c", "property": "point defect", "of": {"defect": "Be on B's site"}, "method": {"name": "HSE06 supercell at one k-point, with the atoms held where r²SCAN left them after a search in PBEsol, and corrected for its size", "program": "VASP 6.6.1, with our DFT code for the band gap and the permittivities, and pydefect 0.10.1 for the correction"}, "notes": ["Charges from +1 to −1 were calculated, in a supercell of 48 atoms whose images lie 10.2 Å apart. There, at one mean-value k-point, away from Γ, VASP relaxed eight defect structures with PBEsol, and then, with r²SCAN, the best at each charge that the defect held. A relaxation stops, often at its first step in the second functional, once it is predicted to gain under 4 meV more in the first or 8 meV in the second, and that gain is counted. One that runs out of steps may have up to 50 meV left. The size correction (after Kumagai and Oba) uses a static permittivity of 5.0 to 7.4 by axis.", "Only the nearest neighbours are listed, so longer bonds may be left out.", "The remaining notes are on the crystal's structure and ground state.", "r²SCAN puts Cu's and Ag's filled d levels too high, so such a compound's gap is typically 0.6 to 1.1 eV too narrow, and can close."], "caution": "Some of these results are doubtful; see the notes after them.", "values": {"host_band_gap_eV": 3.04, "stable_charges": [0, -1], "further_charges_may_be_stable": true, "transition_levels": [{"charges": "0/-1", "above_valence_band_eV": null, "below_conduction_band_eV": null}]}, "structure": {"cell": {"a": 15.517, "c": 7.322}, "sites": [["Ag", "18b", 0.0131, 0.4686, 0], ["B", "18b", 0.021, 0.1208, 0.6265], ["S", "18b", 0.0429, 0.2461, 0.6417], ["S", "18b", 0.131, 0.0229, 0.1217]], "relaxed_in": "r²SCAN", "starting_structure": "a guess, made by putting other elements into another crystal's structure, and relaxing or resizing it with learned potentials"}, "ground_state": {"method": "r²SCAN", "program": "our DFT code", "energy_above_hull_meV_per_atom": 0, "magnetic_order": "none"}, "notes_on_the_results": {"notes": ["VASP then ran HSE06 on two of the defect's structures and on the perfect cell, with the atoms held. Those are the states that were stable in r²SCAN or might become so, and the hybrid hasn't tested any other charge. The valence-band top is the perfect cell's highest level, moved by r²SCAN's step from its k-point to the true top, and the gap of 3.0 eV is HSE06's by our DFT code.", "As the Fermi level rises through the gap, the defect's charge goes from 0 to −1. (0/−1) isn't settled: at a charge of 0, no state was found that holds its hole, but with a calculated band mass of 20 free-electron masses that would be bound too tightly for a hydrogen-like model. It isn't known whether the defect can turn positive.", "Counting from the valence-band top, the study from r²SCAN's energies, in the same gap, has (0/−1) not settled.", "At a charge of −1, it has 3 S at 1.97 to 2.00 Å, where B had 3 S at 1.81 Å.", "In HSE06 some of the charge is in a band at a charge of 0, so that state is left out.", "These further numbers aren't settled. A state at a charge of 0 isn't counted, since some of the charge is in a band. If it is counted, then by HSE06's own states, at 0 and −1, (0/−1) lies 0.44 eV above the valence-band top. The energy of so spread a hole depends on the cell. At its one k-point, the perfect crystal's highest filled level lies 0.09 eV below the valence-band top, and the hole gains up to 0.13 eV by exchange with itself.", "HSE06 often makes so wide a gap too narrow, by a few tenths of an eV or, in the widest, by over 2 eV, so levels may lie further from one edge or both than is given, and one just inside the true gap may be missed.", "The remaining notes are on the crystal's structure and ground state.", "Only estimates put some other structures of this formula higher, so one may still be lower. They rest partly on stored DFT results in our DFT code's r²SCAN+rVV10, shifted by a fit to the scale of our DFT code's r²SCAN, and partly on a structure that a learned potential relaxed, and DFT didn't."], "on_the_method": {"known_error": "Only two deep acceptors' levels were checked, which were 0.06 and 0.13 eV deeper than measured."}}, "run_times": {"this_property": ["Our DFT code, r²SCAN single point (24 atoms, 28 k-points): 29 s on 4 vCPUs (Intel Xeon).", "Our DFT code, HSE06 single point with band energies (24 atoms, 28 k-points, bands at 2 k-points): 3.8 min on 16 vCPUs (AMD EPYC).", "Our DFT code, r²SCAN single point with band energies (24 atoms, 54 k-points, bands at 4 k-points): 52 s on 4 vCPUs (Intel Xeon).", "Our DFT code, r²SCAN DFPT Γ-point phonons, permittivity and Born charges with their ground state (24 atoms, 32 k-points, further k-points of its own for the field's response): 95 s on 16 vCPUs (AMD EPYC).", "pydefect, finite-size charge corrections, 8 runs: 2 to 3 s each on 4 vCPUs, summing to 17 s.", "Its runs, timed or not, include those on the perfect crystal, and the semilocal search for the defect's structures."]}}